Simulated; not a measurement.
{"formula": "MgVO2", "space_group": "Fd-3m", "property": "magnetic ground state among collinear orders", "method": {"name": "r²SCAN+U (U = 1 eV on V)", "program": "dft", "known_error": "On oxides and halides with a U in our tests, it told rightly whether a magnet has a net moment or is an antiferromagnet in 158 of 184, missed measured ordered moments by 0.3 μB on average, and gave an order to 10 of 11 that really have none. Its competing phases and elements may have used one too. Put on one zero, their energies agreed within 0.13 meV per atom in nine of ten, but about one magnetic run in fifty ended in another state."}, "notes": ["The moments are spins alone, and a site's is that within a sphere whose radius is about 0.4 of its atom's shortest bond.", "In our tests on oxides, the gap in r²SCAN with a U missed measured ones by 0.5 eV on average, and was about as often too wide as too narrow."], "caution": "Some of these results are doubtful; see the notes after them.", "structure": {"origin_choice": 2, "cell": {"a": 8.526}, "sites": [["Mg", "16c", 0, 0, 0], ["V", "16d", 0.5, 0.5, 0.5], ["O", "32e", 0.2459, 0.2459, 0.2459]], "relaxed_in": "r²SCAN+U (U = 1 eV on V)", "starting_structure": "a calculated one from the Open Quantum Materials Database"}, "values": {"magnetic_order": "antiferromagnetic", "kind_of_order_is_decided_in_this_method": true, "net_moment_μB_per_formula_unit": 0.0, "site_moments_μB": {"V": [2.19, -2.19]}, "list_of_orders": [{"order": "the ground state's order (spins opposed in 2/3 of the V–V pairs at 3.03 Å and 1/3 at 5.26 Å)", "energy_meV_per_magnetic_atom": -223}, {"order": "spins opposed in 2/3 of the V–V pairs at 3.03 Å and 2/3 at 5.26 Å", "energy_meV_per_magnetic_atom": -219}, {"order": "spins opposed in half of the V–V pairs at 3.03 Å and half at 5.26 Å", "energy_meV_per_magnetic_atom": -166}, {"order": "spins opposed in 1/3 of the V–V pairs at 3.03 Å and 2/3 at 5.26 Å", "energy_meV_per_magnetic_atom": -116}, {"order": "parallel spins", "energy_meV_per_magnetic_atom": 0}]}, "ground_state": {"method": "r²SCAN+U", "program": "dft", "energy_above_hull_meV_per_atom": 3}, "notes_on_the_results": {"notes": ["By their coarse meshes of k-points, the list's energies can be several meV off.", "The lowest calculated mixture of competing phases rests on the fitted energy of V, with which that metal's compounds are usually off by 0.1 eV for each of its atoms, and seldom by over 0.3. Alloys and other metal-rich compounds of V are left out in r²SCAN+U, and one of them might lower the mixture.", "Spins are opposed in 2/3 of the V–V pairs at 3.01 Å.", "This is the lowest state found from six collinear starts. The list's distances and energies, per V, are from rougher runs with fewer k-points, on the structure relaxed from parallel spins. With the two compared states relaxed and with the full k-points, this state lies 241 meV per V below parallel spins. The list leaves out the state without moments, which lies at +1805.", "In its magnetic order, a distortion shifts atoms by up to 0.03 Å, which is averaged out in the structure that is given. Before that averaging, V has 6 O (2 at 2.15, 2 at 2.17 and 2 at 2.18 Å)."]}}